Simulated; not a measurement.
{"formula": "Na2SnBr6", "space_group": "P-31m", "property": "refractive index and optical absorption", "method": {"name": "r²SCAN+rVV10 by independent particles, moved to HSE06's gap, without excitons, local fields, phonons or spin–orbit coupling", "program": "dft", "known_error": "In our tests on 54 crystals with direct gaps over 1.2 eV, it missed the refractive index measured below the gap by 3% on average, while Abbe numbers were about a quarter too high, and absorption near the edge was often only half the measured."}, "notes": ["Local fields would lower the index and the absorption most for light polarised perpendicular to its layers. In our tests on four layered semiconductors, that index less the one within the layers was 0.2 to 0.6 too high, so a large birefringence may be half the real one, and a small one many times too small or of the wrong sign.", "The onsets share the error of HSE06's gap. In our tests on 31 oxides and halides of Zn, Cd, Ga, In, Ge, Sn or Sb, HSE06's gap was nearly always narrower than the measured one, by 0.55 eV on average.", "The remaining notes are on the crystal's structure and ground state.", "The gap of a halide in r²SCAN+rVV10 is typically 25 to 35% too narrow, by our tests."], "caution": "Some of these results are doubtful; see the notes after them.", "structure": {"cell": {"a": 7.082, "c": 6.402}, "sites": [["Na", "2c", "1/3", "2/3", 0], ["Sn", "1a", 0, 0, 0], ["Br", "6k", 0.3017, 0, 0.2405]], "relaxed_in": "r²SCAN+rVV10", "starting_structure": "a calculated one, made by putting other elements into a structure from the Materials Project or the Crystallography Open Database and relaxing it with the learned potential PET-OMat"}, "values": {"refractive_index_at_long_wavelengths": 1.85, "electronic_permittivity": 3.42, "refractive_index_at_589_nm": 1.91, "birefringence_at_long_wavelengths": 0.01, "birefringence_at_589_nm": 0.008, "abbe_number": 16, "onset_of_direct_absorption_at_1_per_μm_eV": 3.02, "onset_above_band_gap_eV": 0.08, "onset_of_direct_absorption_at_10_per_μm_eV": 3.67, "direct_absorption_at_589_nm_per_μm": 0, "efficiency_of_an_ideal_solar_cell_0.5_μm_thick_by_direct_absorption_percent": 4.3}, "ground_state": {"method": "r²SCAN+rVV10", "program": "dft", "energy_above_hull_meV_per_atom": 8, "magnetic_order": "none"}, "notes_on_the_results": {"notes": ["Every transition is moved up by 0.71 eV, which makes the least direct gap 2.95 eV, as in HSE06. That is also its band gap.", "The transition across r²SCAN+rVV10's least direct gap, at Γ, is weak: its Kane energy 2|p|²/m is 0.57 eV, as a mean over polarisations (0.00 across c and 1.7 along c). The first transition at that point whose mean Kane energy is 1 eV or more lies 0.26 eV higher.", "Some polarisation reaches 1 per μm at 2.96 eV, and at 3.20 eV all of them do, a spread of 0.24 eV. By axis, it is first reached at 3.20 eV across c and 2.96 eV along c.", "Up to 10 eV, the mean ε₂, smoothed by 0.1 eV, has peaks of 1.2 at 4.0 eV, 5.6 at 6.2 eV and 6.6 at 7.8 eV.", "Sunlight (AM1.5G) offers 2.2 mA/cm² above the band gap of 2.95 eV, of which a film 500 nm thick on a mirror, with no reflection at its front, absorbs 1.8. With only the radiative loss of a perfect absorber with that gap, a film's efficiency would be 4.3%.", "Spin–orbit coupling, which is left out, narrows the least direct gap by 0.11 eV, and may move the onsets by as much.", "The remaining notes are on the crystal's structure and ground state.", "The crystal lies 8 meV per atom above another structure of this formula, one built by analogy with a form of K₂SnBr₆, in space group P2_1/c."]}, "run_times": {"this_property": ["HSE06 single point with band energies (9 atoms, 4×4×4 k-mesh, bands at 3 k-points): 16 s on 16 vCPUs (AMD EPYC).", "r²SCAN+rVV10 single point with independent-particle optics (9 atoms, 80 k-points, 86 bands, k·p interpolation between the k-points): 66 s on 4 vCPUs (Intel Xeon).", "r²SCAN+rVV10 single point with independent-particle optics (9 atoms, 80 k-points, 1 k-point for the optics, 18 empty bands): 30 s on 4 vCPUs (Intel Xeon).", "Together these used 11 vCPU-minutes."]}}